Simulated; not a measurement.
{"formula": "ScZrP", "space_group": "Pnma", "property": "magnetic ground state among collinear orders", "method": {"name": "r²SCAN", "program": "dft", "known_error": "On metals with no moment on V to Ni or in an f shell in our tests, it told rightly whether a magnet has a net moment or is an antiferromagnet in 4 of 7, gave moments to 7 of 18 that have no magnetic order, and made weak magnets' moments several times too large. Its competing phases and elements may have used any of our builds. Put on one zero, their energies agreed within 0.13 meV per atom in nine of ten, but about one magnetic run in fifty ended in another state."}, "notes": ["The moments are spins alone, and a site's is that within a sphere whose radius is about 0.4 of its atom's shortest bond.", "The polarisation is averaged over about 0.1 eV."], "caution": "Some of these results are doubtful; see the notes after them.", "values": {"magnetic_order": "ferromagnetic", "kind_of_order_is_decided_in_this_method": false, "net_moment_μB_per_formula_unit": 0.14, "magnetisation_T": 0.029, "site_moments_μB": {"Sc": 0.07}, "spin_polarisation_at_fermi_level_percent": 30, "list_of_orders": [{"order": "parallel spins", "energy_meV_per_magnetic_atom": 0}, {"order": "no moments", "energy_meV_per_magnetic_atom": 0.8}]}, "structure": {"cell": {"a": 6.913, "b": 3.779, "c": 8.385}, "sites": [["Sc", "4c", 0.1356, 0.25, 0.0582], ["Zr", "4c", 0.038, 0.25, 0.6641], ["P", "4c", 0.2505, 0.25, 0.3585]], "relaxed_in": "r²SCAN", "starting_structure": "a calculated one from the Alexandria database"}, "ground_state": {"method": "r²SCAN", "program": "dft", "energy_above_hull_meV_per_atom": 57}, "notes_on_the_results": {"notes": ["By their coarse meshes of k-points, the list's energies can be several meV off.", "Another structure of this formula, one from Alexandria in space group P-62m, lies 39 meV per atom below the crystal.", "The magnetic order is undecided, since the lowest states are too close to rank with confidence. The values are for one of them. DFT often gives a metal weak moments that the real one lacks, so this one's may not be real.", "No state is clearly lower than this one, of those found from seven collinear starts. The list's distances and energies, per Sc, are from rougher runs with fewer k-points, on the structure relaxed from parallel spins. With the two compared states relaxed and with the full k-points, the best other state lies 0.4 meV per Sc higher. One rougher run, whose opposed spins are slight within the atomic spheres, ended 0.5 meV per Sc above parallel spins, and isn't counted among the other states."]}}